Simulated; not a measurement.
{"formula": "Li5La5Si4N12", "space_group": "P-4b2", "property": "point defect", "of": {"defect": "O on N's site", "site": ["N", "8i", 0.0301, 0.3325, 0.8051]}, "method": {"name": "HSE06 supercell at one k-point, with the atoms held where r²SCAN left them after a search in PBEsol, and corrected for its size", "program": "VASP 6.6.1, with our DFT code for the band gap and the permittivities, and pydefect 0.10.1 for the correction"}, "notes": ["Only the nearest neighbours are listed, so longer bonds may be left out.", "The remaining notes are on the crystal's structure and ground state.", "The gap in r²SCAN is typically 20 to 30% too narrow, by our tests."], "caution": "Some of these results are doubtful; see the notes after them.", "values": {"host_band_gap_eV": 3.54, "stable_charges": [1, 0], "further_charges_may_be_stable": true, "transition_levels": [{"charges": "+1/0", "above_valence_band_eV": 3.48, "below_conduction_band_eV": 0.06, "kind": "shallow donor"}]}, "structure": {"cell": {"a": 11.043, "c": 5.586}, "sites": [["Li", "2c", 0, 0.5, 0], ["Li", "8i", 0.1153, 0.293, 0.1443], ["La", "2d", 0, 0.5, 0.5], ["La", "8i", 0.1178, 0.8773, 0.2672], ["Si", "8i", 0.1105, 0.7323, 0.7628], ["N", "4g", 0.2128, 0.7128, 0], ["N", "4h", 0.1722, 0.6722, 0.5], ["N", "8i", 0.0301, 0.3325, 0.8051], ["N", "8i", 0.1062, 0.8909, 0.734]], "relaxed_in": "r²SCAN", "starting_structure": "a calculated one from the Materials Project"}, "ground_state": {"method": "r²SCAN", "program": "our DFT code", "energy_above_hull_meV_per_atom": 0, "magnetic_order": "none"}, "notes_on_the_results": {"notes": ["Charges from +1 to −1 were calculated, in a supercell of 104 atoms whose images lie 11.2 Å apart. There, at one mean-value k-point, away from Γ, VASP relaxed twelve defect structures with PBEsol, and then, with r²SCAN, the best at each charge that the defect held. A relaxation stops, often at its first step in the second functional, once it is predicted to gain under 4 meV more in the first or 8 meV in the second, and that gain is counted. One that runs out of steps may have up to 50 meV left. The size correction (after Kumagai and Oba) uses a static permittivity of 17.3 to 18.5 by axis. Of three sites it is on the one that is lowest at a charge of +1, by 0.05 and 0.58 eV in PBEsol. Its other charges were started only there, and on another site its levels may differ. Of the four sites that N has, only three were calculated.", "VASP then ran HSE06 on two of the defect's structures and on the perfect cell, with the atoms held. Those are the states that were stable in r²SCAN or might become so, and the hybrid hasn't tested any other charge. The valence-band top is the perfect cell's highest level, moved by r²SCAN's step from its k-point to the true top, and the gap of 3.5 eV is HSE06's by our DFT code.", "As the Fermi level rises through the gap, the defect's charge goes from +1 to 0. (+1/0) is shallow: no deeper state of its electron was found, and a hydrogen-like model with a calculated band mass of 1.4 free-electron masses binds it by roughly 0.061 eV. No negative state was found to be stable in the gap.", "Counting from the valence-band top, the study from r²SCAN's energies, in the same gap, has (+1/0) shallow, about 0.061 eV from the conduction-band bottom by a hydrogen-like model.", "At a charge of +1, it has 1 Si at 1.71 Å, 3 Li at 2.14 to 2.23 Å and 1 La at 2.63 Å, where N had 1 Si at 1.73 Å, 3 Li at 2.06 to 2.17 Å and 1 La at 2.54 Å.", "In HSE06 some of the charge is in a band at a charge of 0, so that state is left out.", "Much of the conduction-band bottom lies on La, whose 4f levels r²SCAN misplaces, so the defect's levels are less sure than usual. At a charge of −1 the extra electrons spread widely from each of the search's usual starting structures that settled in PBEsol, whose conduction band lies too low. So four distorted starting structures were relaxed again at a k-point where that band lies 0.26 eV higher. None gave a settled structure with those electrons localised in the gap. A DX centre isn't ruled out.", "These further numbers aren't settled. A state at a charge of 0 isn't counted, since some of the charge is in a band. If it is counted, then by HSE06's own states, at +1 and 0, (+1/0) lies 0.16 eV below the conduction-band bottom. The energy of so spread an electron depends on the cell. At its one k-point, the perfect crystal's lowest empty level lies 0.12 eV above the conduction-band bottom, and the electron gains up to 0.10 eV by exchange with itself.", "A shallow level's depth isn't the hybrid's own, since the model takes its mass and permittivity from the study in r²SCAN. HSE06 often makes so wide a gap too narrow, by a few tenths of an eV or, in the widest, by over 2 eV, so levels may lie further from one edge or both than is given, and one just inside the true gap may be missed."], "on_the_method": {"known_error": "Twenty donors' levels were 0.13 eV from measured ones on average, but the eight deeper than 0.1 eV were 0.3 off and the worst 1.2."}}, "run_times": {"this_property": ["Our DFT code, r²SCAN single point (52 atoms, 12 k-points): 20 s on 4 vCPUs (Intel Xeon).", "Our DFT code, HSE06 single point with band energies (52 atoms, 12 k-points, bands at 2 k-points): 3.7 min on 32 vCPUs (Intel Xeon).", "Our DFT code, r²SCAN single point with band energies (52 atoms, 32 k-points, bands at 4 k-points): 20 s on 16 vCPUs (Intel Xeon).", "Our DFT code, r²SCAN DFPT Γ-point phonons, permittivity and Born charges with their ground state (52 atoms, 24 k-points, further k-points of its own for the field's response): 1.8 min on 16 vCPUs (AMD EPYC).", "pydefect, finite-size charge corrections, 13 runs: 2 to 3 s each on 4 vCPUs (AMD EPYC), summing to 34 s.", "Its runs, timed or not, include those on the perfect crystal, and the semilocal search for the defect's structures."]}}